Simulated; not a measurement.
{"formula": "SrZnO2", "space_group": "Pnma", "property": "core-level binding energy in X-ray photoemission", "of": {"line": "Zn 2p3/2"}, "method": {"name": "HSE06 without the valence electrons' spin–orbit coupling, with a core electron taken out of one atom in a supercell of 64 atoms, and the valence electrons relaxed (ΔSCF)", "program": "dft", "known_error": "In our tests without moments, this calculation in HSE06 put 15 measured lines of elements past Ti too low by 0.4 to 2.8 eV, so only differences between one element's crystals should be set against measurements."}, "notes": ["The hole leaves the supercell charged. The DFT code adds 0.54 eV for its periodic images, with the electrons' permittivity of 3.8 to 4.0 that it gives in r²SCAN.", "Counted from the valence band's top, an energy tells as much of that top as of the atom's charge, and a spectrum that is counted from the Fermi level would lie higher.", "The energies are the calculation's own, with no measured line to set their scale. In the supercell, the DFT code's search for a lower state of the electrons was off. Satellites, vibrations and surfaces are left out.", "The remaining notes are on the crystal's structure and ground state.", "The gap in r²SCAN is typically 20 to 30% too narrow, by our tests."], "caution": "The crystal's structure or ground state is in some doubt; see the notes after the results.", "structure": {"cell": {"a": 5.818, "b": 3.337, "c": 11.331}, "sites": [["Sr", "4c", 0.1924, 0.25, 0.131], ["Zn", "4c", 0.2934, 0.25, 0.8688], ["O", "4c", 0.0489, 0.25, 0.7418], ["O", "4c", 0.2619, 0.25, 0.4585]], "relaxed_in": "r²SCAN", "starting_structure": "a measured one from the Crystallography Open Database"}, "values": {"binding_energy_from_the_valence_band_top_eV": 1016.64, "counted_from": "the valence band's top"}, "ground_state": {"method": "r²SCAN", "program": "dft", "energy_above_hull_meV_per_atom": 0, "magnetic_order": "none"}, "notes_on_the_results": {"notes": ["The same calculation in plain r²SCAN gives 1022.71 eV. Part of that difference is the core's own, and alike in all of the element's crystals.", "The remaining notes are on the crystal's structure and ground state.", "Learned potentials relaxed some other structures of this formula and put them higher, and DFT didn't calculate them, so one may still be lower."]}, "run_times": {"this_property": ["HSE06 single point (16 atoms, 16 k-points): 13 s on 16 vCPUs (AMD EPYC).", "r²SCAN DFPT permittivity and Born charges with their ground state (16 atoms, 80 k-points, further k-points of its own for the field's response): 21 s on 16 vCPUs (Intel Xeon).", "pydefect, image-charge correction: 3 s on 4 vCPUs (AMD EPYC).", "HSE06 ΔSCF core-level binding energy from a ground state and a spin-polarised core-hole run (64 atoms, 4 k-points): 17 min on 16 vCPUs (AMD EPYC).", "r²SCAN single point (16 atoms, 16 k-points): 7 s on 4 vCPUs (AMD EPYC).", "r²SCAN ΔSCF core-level binding energy from a ground state and a spin-polarised core-hole run (64 atoms, 4 k-points): 55 s on 16 vCPUs (Intel Xeon).", "Together these used 4.9 vCPU-hours."]}}